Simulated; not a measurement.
{"formula": "La2Pt4Zn5", "space_group": "Fmmm", "property": "Bader charges", "method": {"name": "r²SCAN, with Bader's analysis of the density", "program": "our DFT code", "known_error": "In our tests on over 100 crystals, our DFT code's and VASP's mean charges of an element differed by 0.01 e in the median, and by about 0.3 e at most, in perchlorates, where our DFT code's match a calculation with all the electrons."}, "notes": ["Sites are numbered by element in the order of the structure's list, and are given only where an element's atoms differ by 0.05 e or more.", "A Bader charge is not an oxidation state: in a salt it's usually smaller, and in an alloy it also counts how the atoms share the space.", "Our own script averages the atoms' charges, and gives any maximum of the density on a bond between two like atoms of a non-metal or metalloid to those atoms.", "Electrons between the atoms, as in an electride, count as an atom's unless the density has a maximum there.", "The values leave out spin–orbit coupling."], "structure": {"cell": {"a": 5.354, "b": 9.731, "c": 16.083}, "sites": [["La", "8i", 0, 0, 0.3498], ["Pt", "16m", 0, 0.1538, 0.1277], ["Zn", "4a", 0, 0, 0], ["Zn", "8e", 0.25, 0.25, 0], ["Zn", "8f", 0.25, 0.25, 0.25]], "relaxed_in": "r²SCAN", "starting_structure": "a calculated one from the Alexandria database"}, "values": {"mean_charges_e": {"La": 1.63, "Pt": -1.13, "Zn": 0.25}, "charges_of_unlike_sites_e": {"Zn1": 0.31, "Zn2": 0.28, "Zn3": 0.2}, "mean_basin_volumes_Å3": {"La": 22.0, "Pt": 23.3, "Zn": 14.5}}, "ground_state": {"method": "r²SCAN", "program": "our DFT code", "energy_above_hull_meV_per_atom": 42, "magnetic_order": "none"}, "run_times": {"this_property": ["Our DFT code, r²SCAN single point with Bader charges (11 atoms, 486 k-points): 22 s on 16 vCPUs (AMD EPYC)."]}}